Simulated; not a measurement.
{"formula": "Y3GaSe6", "space_group": "Cmc2_1", "property": "band gap under pressure", "method": {"name": "r²SCAN+rVV10, from cells of slightly less and more volume with the shape and atoms relaxed, at 0 K", "program": "dft", "known_error": "In our tests of r²SCAN on nine mostly stiff crystals without moments, the gap's dE/d ln V was on average 1.0 eV from the measured one and its dE/dP 7 meV per GPa, though a soft crystal's error per GPa can be many times that."}, "notes": ["The remaining notes are on the crystal's structure and ground state.", "The gap in r²SCAN+rVV10 is typically 20 to 30% too narrow, by our tests."], "structure": {"cell": {"a": 11.151, "b": 13.799, "c": 6.703}, "sites": [["Y", "4a", 0, 0.0963, 0], ["Y", "8b", 0.1834, 0.4019, 0.1003], ["Ga", "4a", 0, 0.2974, 0.6357], ["Se", "4a", 0, 0.2811, 0.281], ["Se", "4a", 0, 0.4597, 0.7826], ["Se", "8b", 0.1632, 0.0351, 0.2984], ["Se", "8b", 0.1677, 0.2321, 0.8171]], "relaxed_in": "r²SCAN+rVV10", "starting_structure": "a calculated one from the Alexandria database"}, "values": {"gap_slope_with_pressure_meV_per_GPa": -19.9, "gap_slope_with_log_volume_eV": 1.18, "least_direct_gap_slope_with_log_volume_eV": 2.02, "hydrostatic_bulk_modulus_GPa": 59.6}, "ground_state": {"method": "r²SCAN+rVV10", "program": "dft", "energy_above_hull_meV_per_atom": 10, "band_gap_eV": 1.88, "magnetic_order": "none"}, "notes_on_the_results": {"notes": ["With 2% less and more volume (steps of 0.02 in ln V), and the shape and atoms relaxed, the pressure changes by +1.24 and −1.14 GPa, which is a bulk modulus of 59.6 GPa. Each 1% of volume changes a by 0.28%, b by 0.40% and c by 0.31%.", "The r²SCAN+rVV10 gap changes by −26 meV when squeezed and by +21 meV when stretched, so dE/d ln V is 1.18 eV and dE/dP is −19.9 meV per GPa.", "The least direct gap changes by −42 meV when squeezed and by +39 meV when stretched, so its dE/d ln V is 2.02 eV and its dE/dP is −33.9 meV per GPa."]}, "run_times": {"this_property": ["r²SCAN+rVV10 relaxation in a fixed cell, 6 runs (20 atoms, 90 k-points): from 28 s (3 steps) to 1.8 min (4 steps) on 16 vCPUs, summing to 5.9 min.", "r²SCAN+rVV10 single point with band energies, 3 runs (20 atoms, 16 k-points, bands at 26 k-points): 14 to 33 s each on 16 vCPUs (Intel Xeon), summing to 64 s.", "Together these used 1.9 vCPU-hours."]}}